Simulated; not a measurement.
{"formula": "DyPaN2Se", "space_group": "I4mm", "property": "effective masses", "method": {"name": "r²SCAN without spin–orbit coupling or phonons, as the bare bands' conductivity masses, averaged over each edge's carriers at 300 K", "program": "Our DFT code and BoltzTraP2 26.3.1", "known_error": "We have no test on f bands, whose masses depend strongly on the functional."}, "notes": ["A carrier's mass is the harmonic mean over directions.", "The distance to the next band is the least at one k-point, among the states within 0.1 eV of the edge.", "Real 4f levels, which are left out, can lie within the gap, and then take the place of a band edge.", "Spin–orbit coupling splits a degenerate valence top, and can make the holes' density-of-states mass lighter.", "In reality an actinide's 5f bands are much changed by spin–orbit coupling and by correlation, which are left out, so the figures for any edge that is made of them are only a rough guide.", "Coordinates of k are in the reciprocal axes of the conventional cell.", "The remaining notes are on the crystal's structure and ground state.", "Few compounds of Pa have been made, so a missing competing phase is likelier than usual.", "Dy is calculated as trivalent, with its 4f electrons held in the core, so their moment and levels are left out. Its PAW file is pslibrary's, regenerated with an added f projector that was set by agreement with VASP.", "The gap in r²SCAN is typically 20 to 30% too narrow, by our tests.", "With spin–orbit coupling a gap in r²SCAN is usually too narrow, so it needn't be nearer the real one than the gap without.", "The ground state's values with spin–orbit coupling are our DFT code's without it, plus the changes that VASP finds in r²SCAN, since our DFT code can't add it with our PAW files that hold 4f electrons in the core."], "caution": "The crystal's structure or ground state is in some doubt; see the notes after the results.", "structure": {"cell": {"a": 3.884, "c": 12.131}, "sites": [["Dy", "2a", 0, 0, 0], ["Pa", "2a", 0, 0, 0.3198], ["N", "4b", 0, 0.5, 0.4002], ["Se", "2a", 0, 0, 0.6563]], "relaxed_in": "r²SCAN", "starting_structure": "a calculated one from the Alexandria database"}, "values": {"electron_mass_mₑ": 1.6, "electron_masses_by_direction_mₑ": {"in the ab plane": 1.3, "along c": 2.5}, "electron_density_of_states_mass_mₑ": 1.5, "effective_density_of_conduction_states_at_300_K_per_cm3": 4.7e+19, "conduction_bottom_at": "zone-boundary point k = (0, 0, 1)", "distance_to_the_next_conduction_band_eV": 0.17, "hole_mass_mₑ": 0.71, "hole_masses_by_direction_mₑ": {"in the ab plane": 0.59, "along c": 1.2}, "hole_density_of_states_mass_mₑ": 1.8, "effective_density_of_valence_states_at_300_K_per_cm3": 6e+19, "valence_top_at": "Γ", "distance_to_the_next_valence_band_eV": 0.0}, "ground_state": {"method": "r²SCAN", "program": "our DFT code", "energy_above_hull_meV_per_atom": 0, "magnetic_order_without_4f_moments": "none"}, "notes_on_the_results": {"notes": ["Two bands meet at the valence top, to within 5 meV.", "The remaining notes are on the crystal's structure and ground state.", "The ground state's band edges weren't searched for again with spin–orbit coupling, so its gap with that may be too wide."]}, "run_times": {"this_property": ["Our DFT code, r²SCAN single point with band energies, 6 runs (5 atoms, 100 k-points): from 8 s (bands at 65 k-points) to 23 s (bands at 251 k-points) on 4 vCPUs (Intel Xeon), summing to 92 s.", "BoltzTraP2, band interpolation and Boltzmann transport (5 atoms, 6 bands, 684 irreducible k-points): 37 s on 4 vCPUs (AMD EPYC).", "Together these used 8.6 vCPU-minutes."]}}